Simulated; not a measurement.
{"formula": "Cr3PdN", "space_group": "P-4m2", "property": "magnetocrystalline anisotropy and orbital moments", "method": {"name": "r²SCAN with spin–orbit coupling, in the projected form, by second variation, summed by tetrahedra, without the spins' canting", "program": "dft", "known_error": "On 20 ferromagnetic metals in our tests, given their measured structures and orders, it had the measured easy direction for 16 and the anisotropy constant within a factor of two for 10, but another order can reverse its sign. r²SCAN has no unique form for spins that can tilt. On 60 random magnets with small cells, in the DFT code but with smearing, older PAW data and coarser k-meshes, the spin–orbit part in its multicollinear form, which we trust less, differed from the projected form's by a median of 21%, and had the other sign for 6."}, "notes": ["The remaining notes are on the crystal's structure and ground state.", "A non-collinear magnetic order, of which none was calculated, may be lower.", "r²SCAN can give a metal moments that are too large, or that the real one lacks, and can choose the wrong order.", "r²SCAN's large moments on Cr made several metals' volumes over 5% too large in our tests.", "r²SCAN puts the magnetic metals Cr, Fe and Co too low in energy beside many of their compounds, so this crystal's energy above the hull may be too high."], "values": {"anisotropy_constant_MJ_per_m3": 0.35, "anisotropy_energy_meV_per_magnetic_atom": 0.045, "easy_axis": "c", "direction_is_clear_of_the_k_point_error": true, "orbital_moments_μB": {"spins along c": {"Cr2": -0.017, "Cr1": -0.01, "Pd": -0.001}, "spins along a": {"Cr2": -0.015, "Cr1": -0.014, "Pd": 0.002}}}, "structure": {"cell": {"a": 3.943, "c": 4.037}, "sites": [["Cr", "1a", 0, 0, 0], ["Cr", "2g", 0, 0.5, 0.4733], ["Pd", "1b", 0.5, 0.5, 0], ["N", "1d", 0, 0, 0.5]], "relaxed_in": "r²SCAN", "starting_structure": "a calculated one from the Materials Project"}, "ground_state": {"method": "r²SCAN", "program": "dft", "energy_above_hull_meV_per_atom": 24, "magnetic_order": "antiferromagnetic"}, "notes_on_the_results": {"notes": ["In the calculated order, spins are opposed in all of the Cr1–Cr2 pairs at 2.75 Å and in all of the Cr2–Cr2 pairs at 2.80 Å. An element's sites are numbered as they come in the structure. The real crystal's pattern can be another.", "Spin–orbit coupling is added to the collinear state by second variation. In r²SCAN the spin moments within atomic spheres are Cr2 ±2.46, Cr1 ±2.60 μB.", "The easy axis is c. Spins at right angles to it, along a, cost 0.045 meV per magnetic atom more, so K = 0.346 MJ/m³, to within about 0.046 from the k-points and how they are summed.", "In meV per magnetic atom, the energy along a less that along c is made of +0.046 from spin–orbit coupling in second variation with smearing, −0.012 from removing the smearing and +0.011 from the dipolar fields between the atoms (without a sample's shape). Half the change in each element's spin–orbit energy is Cr −0.016, Pd +0.061, N +0.000. That splits what two elements cause together equally between them, and would add up to the first part if second order were exact.", "Orbital moments are means over a site's atoms, projected on orthogonalised (Löwdin) atomic orbitals, in second variation, and positive where parallel to the atom's spin.", "The dipolar part is summed over the spin density of the run without spin–orbit coupling. It leaves out each atom's field on itself, taking an atom to be all the points that lie nearest to it. With touching spheres as the atoms, it would be +0.0123 meV per magnetic atom, in place of +0.0108.", "In its projected form, r²SCAN sees the spin density only along the direction that is being tested, so a tilt of the spins away from that direction has no exchange field. Symmetry lets the spins cant when they lie along some of these directions. The projected form leaves out the energy of that canting, which can exceed the whole anisotropy, and reverse its sign.", "The finest k-mesh has 3,456 points. The directions' energies are summed on it by tetrahedra, which have no smearing but converge more slowly with the k-mesh. The density, the spin and orbital moments and the elements' shares have a Gaussian smearing of 0.1 eV. The PAW data and the cutoff, of 561 eV, are the defaults of the DFT code.", "The anisotropy is for 0 K, and includes the dipolar energy. We haven't tested the orbital moments against measurements. The anisotropy belongs to the distorted crystal, and can be quite different in space group Pm-3m, with which the relaxation began.", "The remaining notes are on the crystal's structure and ground state.", "The crystal's relaxation began in space group Pm-3m with 5 atoms in the primitive cell, and didn't keep that symmetry."]}, "run_times": {"this_property": ["r²SCAN single point (10 atoms, 432 k-points, spin-polarised): 28 s on 4 vCPUs (Intel Xeon).", "NumPy and SciPy, dipolar sum over the spin density: 4 s on 4 vCPUs (Intel Xeon).", "r²SCAN single point with force-theorem magnetic anisotropy, continued from the converged state (10 atoms, 432 k-points, 3,456-point k-mesh for the non-self-consistent bands, spin-polarised): 5.5 min on 4 vCPUs (Intel Xeon).", "Together these used 24 vCPU-minutes."]}}